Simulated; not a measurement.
{"formula": "La3CuSiSe7", "space_group": "P6_3", "property": "orbital make-up of the electronic states", "method": {"name": "r²SCAN+rVV10, with Löwdin's projections of the states", "program": "our DFT code", "known_error": "In our tests on 61 crystals, our DFT code and VASP agreed within 0.05 eV on a centre and 1 point on a share nine times in ten, but another choice of orbitals often changes a share by 10 to 60% of itself, and typically moves a centre by 0.1 eV, or by 0.3 for an early metal's d and 0.7 for a metal's p."}, "notes": ["Our DFT code projects the states on free atoms' orbitals, made orthogonal by Löwdin's method, and our own script averages over energy, so counts and shares are approximate.", "A shell's centre is the mean energy of the middle 80% of its filled states, over all its element's atoms, and its marks are the means around their 10% and 90% points. Its count includes its share of the bonds, so a formally empty shell has one too.", "Energies are from the valence-band top, and states are counted down to −12 eV, or −17 for La 5d, Si 3p and Se 4p. A shell may have gaps between its marks, so its centre is a mean and needn't be a level. Weight in a distant band can pull a mark far out, and the centre too.", "The shares of the highest filled and the lowest empty state are means over any states that are degenerate with them. Those within 0.3 eV can differ, since a flatter band nearby can outweigh that state.", "The rest of the states lies in shells that aren't named, such as most elements' outer s, or in no orbital, as between the atoms. Most metals' empty p shells aren't projected on, so their neighbours' counts and shares take in part of that weight.", "The d shell of La is wide enough to take in part of the neighbours' states, so its weight in the filled states can be too high.", "The f shell of La is empty in the free atom, so its count is mixed in from other states, and its weight in the filled states depends much on the projection.", "r²SCAN puts the empty f levels of La too low, so their share of the lowest empty states can be too high.", "These states are calculated without spin–orbit coupling, which would split Se 4p.", "The remaining notes are on the crystal's structure and ground state.", "r²SCAN+rVV10 puts Cu's and Ag's filled d levels too high, so such a compound's gap is typically 0.6 to 1.1 eV too narrow, and can close."], "values": {"filled_shells": {"La 5d": {"electrons_per_atom": 1.8, "centre_eV": null, "lower_mark_eV": null, "upper_mark_eV": -0.9}, "La 4f": {"electrons_per_atom": 0.2, "centre_eV": -1.39, "lower_mark_eV": -3.2, "upper_mark_eV": -0.3}, "Cu 3d": {"electrons_per_atom": 9.7, "centre_eV": -1.57, "lower_mark_eV": -3.0, "upper_mark_eV": -0.4}, "Si 3p": {"electrons_per_atom": 2.3, "centre_eV": null, "lower_mark_eV": null, "upper_mark_eV": -2.8}, "Se 4p": {"electrons_per_atom": 4.6, "centre_eV": -2.37, "lower_mark_eV": -4.7, "upper_mark_eV": -0.7}}, "shares_within_0.3_eV_of_the_valence_band_top_percent": {"Se 4p": 59, "Cu 3d": 27, "La 5d": 6, "La 4f": 5, "the rest": 3}, "shares_within_0.3_eV_of_the_conduction_band_bottom_percent": {"La 5d": 70, "La 4f": 13, "Se 4p": 4, "Si 3p": 3, "the rest": 10}, "shares_of_the_highest_filled_state_percent": {"Se 4p": 67, "Cu 3d": 20, "La 4f": 5, "La 5d": 5, "the rest": 3}, "shares_of_the_lowest_empty_state_percent": {"La 5d": 75, "La 4f": 9, "Si 3p": 4, "Se 4p": 2, "the rest": 11}}, "structure": {"cell": {"a": 10.713, "c": 6.099}, "sites": [["La", "6c", 0.1281, 0.3565, 0], ["Cu", "2a", 0, 0, 0.4748], ["Si", "2b", "1/3", "2/3", 0.5874], ["Se", "2b", "1/3", "2/3", 0.2191], ["Se", "6c", 0.0899, 0.2516, 0.4855], ["Se", "6c", 0.1079, 0.5837, 0.7292]], "relaxed_in": "r²SCAN+rVV10", "starting_structure": "a calculated one from the Materials Project"}, "ground_state": {"method": "r²SCAN+rVV10", "program": "our DFT code", "energy_above_hull_meV_per_atom": 0, "magnetic_order": "none"}, "notes_on_the_results": {"notes": ["Part of La 5d lies far down, among the s bands, which pull its lower mark down to −11.2 eV, and can pull its centre too, which comes out at −3.21 eV, so neither is given as a value.", "Part of Si 3p lies far down, among the s bands, which pull its lower mark down to −12.7 eV, and can pull its centre too, which comes out at −6.24 eV, so neither is given as a value."]}, "run_times": {"this_property": ["Our DFT code, r²SCAN+rVV10 single point with density of states (24 atoms, 36 k-points, 324-point k-mesh for the density of states): 1.7 min on 16 vCPUs (AMD EPYC)."]}}